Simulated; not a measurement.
{"formula": "CaPd6Sn", "space_group": "P-6m2", "property": "Mössbauer parameters", "of": {"nucleus": "119Sn"}, "method": {"name": "r²SCAN", "program": "dft", "known_error": "In our tests its isomer shifts missed 27 measured ones by 0.12 mm/s on average, and its splittings were typically a quarter off, and too large for tin(II)."}, "notes": ["The parameters are for atoms at rest. Velocities are for the γ ray of 23.87 keV. The splitting has the sign of eQVzz, for the excited level's tabulated quadrupole moment Q of −132 mb (Stone, IAEA, INDC(NDS)-0833, 2021).", "The isomer shift is against CaSnO₃ or SnO₂, from the density at the nucleus by a straight line that is fitted to the measured shifts of 27 sites. How well it ranks similar crystals hasn't been tested.", "Spin–orbit coupling is left out, which can move the gradients at and beside Sn. In our tests it moved some heavy elements' by next to nothing, and Bi's in Bi₂Se₃ by over half."], "values": {"sites": {"Sn": {"isomer_shift_mm_per_s": 1.47, "quadrupole_splitting_mm_per_s": 0.13, "Vzz_1e21_V_per_m2": -1.58, "asymmetry": 0, "Vzz_axis": "along c"}}}, "structure": {"cell": {"a": 5.756, "c": 4.6}, "sites": [["Ca", "1a", 0, 0, 0], ["Pd", "3j", 0.4999, 0.5001, 0], ["Pd", "3k", 0.8282, 0.1718, 0.5], ["Sn", "1d", "1/3", "2/3", 0.5]], "relaxed_in": "r²SCAN", "starting_structure": "a calculated one from the Alexandria database"}, "ground_state": {"method": "r²SCAN", "program": "dft", "energy_above_hull_meV_per_atom": 36, "magnetic_order": "none"}, "notes_on_the_results": {"notes": ["By Löwdin's projections, Sn's valence shell holds 1.34 s and 2.58 p electrons, of which the p orbital along the axis of Vzz holds 0.86 electrons, and the two across it 0.86 each on average. These counts move charge from anions to cations, so they compare only between sites with like neighbours, and to about 0.03 electron. In our tests an imbalance of under 0.2 electron followed the gradient poorly. In a few test crystals an s electron was worth about +3.6 mm/s of shift, and a p electron −0.4."]}, "run_times": {"this_property": ["r²SCAN single point with electric field gradients (8 atoms, 3,528 k-points): 24 s on 16 vCPUs (AMD EPYC).", "r²SCAN single point with electric field gradients (8 atoms, 1,694 k-points): 30 s on 4 vCPUs (AMD EPYC).", "r²SCAN single point (8 atoms, 891 k-points): 31 s on 4 vCPUs (AMD EPYC).", "Together these used 10 vCPU-minutes."]}}